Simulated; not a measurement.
{"formula": "Mg3NiAu4", "space_group": "P4/mmm", "property": "plasma frequency and Fermi velocity", "method": {"name": "r²SCAN", "program": "The DFT code and BoltzTraP2 26.3.1", "known_error": "In our tests on 28 metals, its plasma frequencies missed the measured ones by 13% in the median and were mostly too high, most of all in the magnets Fe and FeSn, at 1.7 and 2.6 times the measured."}, "notes": ["BoltzTraP2 interpolated the bands from 960 irreducible k-points. The sums over the Fermi surface are at 300 K, without spin–orbit coupling. The plasma frequency is Drude's, unscreened. All electrons are taken to have one mean free path λ, which isn't calculated. Correlations that make electrons heavier are left out."], "structure": {"cell": {"a": 3.215, "c": 12.768}, "sites": [["Mg", "1a", 0, 0, 0], ["Mg", "2g", 0, 0, 0.2647], ["Ni", "1b", 0, 0, 0.5], ["Au", "2h", 0.5, 0.5, 0.1314], ["Au", "2h", 0.5, 0.5, 0.3887]], "relaxed_in": "r²SCAN", "starting_structure": "a calculated one from the Alexandria database"}, "values": {"plasma_frequency_eV": 6.5, "rms_fermi_velocity_1e5_m_per_s": 8.22, "resistivity_times_mean_free_path_1e-16_ohm_m2": 10.4, "lowest_plasma_frequency_eV": 6.44, "highest_plasma_frequency_eV": 6.63, "resistivity_times_mean_free_path_along_best_axis_1e-16_ohm_m2": 10.1, "resistivity_times_mean_free_path_along_worst_axis_1e-16_ohm_m2": 11.3}, "ground_state": {"method": "r²SCAN", "program": "dft", "energy_above_hull_meV_per_atom": 65, "magnetic_order": "none"}, "notes_on_the_results": {"notes": ["The plasma frequency is 6.44 eV in the ab plane and 6.63 along c, with a root mean square of 6.50. On their own k-mesh, these sums have 0.40 states per eV and atom at the Fermi level.", "The resistivity times λ is 10.1 × 10⁻¹⁶ Ω m² in the ab plane and 11.3 along c, with a harmonic mean of 10.4."]}, "run_times": {"this_property": ["r²SCAN single point with band energies, 2 runs (8 atoms, 324 k-points): 10 s (bands at 72 k-points) and 17 s (bands at 162 k-points) on 4 vCPUs (AMD EPYC).", "r²SCAN single point with band energies, 6 runs (8 atoms, 324 k-points): from 9 s (bands at 480 k-points) to 17 s (bands at 320 k-points) on 16 vCPUs (AMD EPYC), summing to 70 s.", "BoltzTraP2, band interpolation and Boltzmann transport, 4 runs (8 atoms, 7 bands): from 13 s (72 irreducible k-points) to 19 s (960 irreducible k-points) on 4 vCPUs (Intel Xeon), summing to 63 s.", "Together these used 25 vCPU-minutes."]}}